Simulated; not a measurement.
{"film": "Al3Sc", "face": "Al₃Sc(111)", "precursor": "ScCl3", "co_reactants": ["AlH(CH3)2"], "about": "A calculated cycle of thermal atomic layer deposition (ALD), in growth on one face of the film itself, so it says nothing of nucleation on another material. Its values are calculated, and use a measurement only where they say so. The precursor and the process may never have been tried, and volatility wasn't calculated. * marks an adsorbed species, (g) a gas and (s) a solid. Formulas show which atoms are joined, and no multiple bonds.", "caveat": "In rev-vdW-DF2's tests of this slab with Cl, CO and an adatom, a finer k-mesh than the energies' moved an energy of adsorption by up to 0.03 eV (2.3%), a wider cell (where the site was the same) by 0.04 eV (2.8%), and more held layers by 0.11 eV (7.6%), where the percentages are of those energies' mean size.", "series": ["Thermal ALD on Al₃Sc(111) with AlH(CH3)2, in which the metal's precursor changes", "Thermal ALD on Al₃Sc(111) from ScCl3, in which the co-reactant changes", "Thermal ALD from ScCl3 and AlH(CH3)2, in which the film or its face changes"], "conditions": "ScCl3 at 10 Pa for 2 s, then AlH(CH3)2 at 100 Pa for 10 s, each followed by 5 s in vacuum. Single ScCl3 units are in equilibrium with larger molecules, which are taken to land as such units with no barrier. Single AlH(CH3)2 units are in equilibrium with larger molecules, which are taken to land as such units with no barrier.", "method": {"slab": "The slab was cut from the crystal at rev-vdW-DF2's lattice (a = 4.094 Å), and is 7.3 Å thick, with its lowest 50% of atoms held and Al and Sc outermost. In rev-vdW-DF2 it had the lowest surface energy of 9 endings of 5 low-index faces that aren't polar, each in its smallest cell, at chemical potentials midway between those of the film's equilibria with its two neighbouring solids.", "dft": "Plane-wave PAW DFT in our DFT code. Each adsorbed fragment and each step was calculated alone on a slab about 11 to 14 Å wide. Learned potentials proposed poses and paths, and rev-vdW-DF2 gave the structures and the adsorbates' harmonic vibrations. r²SCAN+rVV10, optB88-vdW and RPBE are single points on those. optB88-vdW is close kin to rev-vdW-DF2, so their agreement shows little. RPBE has no dispersion, and can leave a molecule unbound on those structures, which acts as a false barrier to its landing, so its kinetics means little for bulky precursors.", "network": "The steps were listed by rule: the loss of each ligand, the scissions of small fragments, chosen transfers of H and of ligands, and the ways to volatile products. A step outside that list may be faster. A metal complex or silane that any of our cycles doses is taken only in the pose in which it lands, even where a step makes it on the face. Some have a form that is lower by 0.2 to about 2 eV, so such a step can be far too slow. No step here joins C* to C2*, which can matter. The co-reactant by itself runs on all this cycle's steps, which depend on the precursor's ligands, so its own deposit, and whether growth counts as self-limited, can differ greatly between cycles on one face.", "rates": "Harmonic transition-state theory, on the adsorbates' own modes less a saddle's lowest, with those under 50 cm⁻¹ raised to that, and ideal gases with their full entropy. There's no tunnelling, and equivalent paths count once. Diffusion and a molecule's landing in its adsorbed state are assumed to have no barrier. An atom joins or leaves a solid, with no barrier, as a bare adatom. On a flat face a lone one usually lies well above the solid, so the last ligand may leave more easily at a real step or island. A metal atom can also do so with one of the face's O, as at a kink, and in a further run with one halogen. Either can give etching, which may or may not be real. Where DFT's layers of a compound film's own elements, or of Al or Zn, gather into islands, atoms also pass straight between those and the solids, which can speed etching as well as growth, though a step's values are a lone adatom's. Other atoms first have to leave theirs.", "simulation": "Our own mean-field rate equations, with 15 sites a nm² and nothing fitted to measurements, ran from the clean face for up to 100 cycles. Residues can go on building up for thousands, so even a growth that isn't marked as still changing may later fall, or stop. By-products never return, one with a metal, Si or B but no C or H leaves no faster than its vapour pressure in that functional allows (where it isn't also a reactant, and the calculated solids and 100 Pa of O2 can make it up; RPBE's is often many powers of ten above the others', and can give false etching), and the face keeps its structure. In a cycle, residues stay on top and block the face, and a solid that their chemical potentials favour is only noted. The precursor was also run by itself, on the steps that all its cycles on this face share, and once more with its metal's carbides, nitrides, oxides and phosphides free to grow and one atomic layer of the film within reach. Any carbon of its own can also become graphite, with no barrier, in a third such run, and in no other. In those three its own O, and its N except on a nitride, are crowded as its other fragments are. No other solid has a surface of its own, so the model can miss the growth of an oxide that ends a real window. The cycles ended sooner only where they repeated exactly, or were very slow to integrate. Any others are marked as still changing if their deposit varied by over 5% plus 0.005 atoms a nm² in the last 30, unless they swing. A swing's mean can depend on the time steps. The metal and each calculated compound of the film's two elements can grow, with no barrier to nucleation or to mixing, though a bare metal atom reaches a compound only through its pure solid, and one atomic layer of the earlier film can react in each cycle, or in the whole of a reactant's run by itself. Many windows rest on that depth. Bare foreign adatoms that are under 1e-20 a site name no solid, unless the face also holds islands of them, or bare carbon chains.", "crowding": "A fragment's binding weakens as in DFT's layers of it, or of one with the same two or more atoms other than H, and steeply beyond the densest, which a small cell can make too sharp for a large ligand. Any other, and NH3, is raised by the layer's spreading pressure times its van der Waals footprint, and if it's volatile by at most its binding. Any attraction in DFT's layers is left out, unless single atoms gather into islands. A gas with a calculated vapour pressure counts as volatile above 1e-4 Pa, a sharp switch that can itself start or stop the growth. Only this cycle's own layers lend their curves, so another cycle on this face may crowd the same fragment differently. A molecule that may lie on top of the layer takes almost no room, so one that evaporates slowly can pile up past a layer. A metal complex's saddle is raised as its reactants are, and any other by the mean of its two sides. There are no hydrogen bonds between unlike species, so NH3 and H2O are hindered too much. In 5678 of our rev-vdW-DF2 calculations of a fragment or a saddle in a layer of another, made after this rule was chosen, the mean rise was 0.52 eV, and 0.80 eV by this rule, whose mean error was 0.50 eV (77% of the rises' mean size). 40% of those layers were of O, CO, Cl or F, and 75% on pure metals. A full layer can jam, since a step's products need their whole size in it, which can give a false lack of growth. Growth can be very sensitive to those sizes: making one residue 7% smaller cut one cycle's a hundredfold, and giving fragments that differ only in H their own sizes, in place of one, moved some onsets by over 200 K, in several functionals alike. The model also assumes that H crowds only H, that bare metal atoms crowd only each other, that a co-reactant's own O, N, halogen, Si, B, Al or Zn species crowd only each other (but for O beside a halide or oxide precursor), and that all the rest crowd each other. In DFT's layers those groups do crowd each other. The assumption stands in for a real layer's defects and for reactions on top of it, so the groups' amounts can add up to more than a real face holds. One further run has a single group."}, "checks_against_measurements": ["This model missed our pass mark against published processes (70% of each outcome right, and temperatures within 50 K, better than guessing their median and 75% in order). So did an earlier version, whose cases guided its changes. It ran at its own doses, on flat faces, and is fitted to no case, but wasn't built blind to any. Growth counted, self-limited or not, at any temperature that the paper tried, unless one foreign solid stayed favoured. The figures are rev-vdW-DF2's. Its new cases are too few for a pass. Of 6 processes that grew the metal, it grew it in 3, but all of those are just old cases with one more dose. In 6 that grew an oxide or a nitride, it grew no metal, but nothing else either. For 7 precursors, its temperatures of decomposition were a mean 219 K from the published ones (42% of the absolute temperature; +162 K with its sign), or 120 K (23%; +40 K) if their carbon can become graphite, against 85 K for guessing their median. Many of the published ones are only upper bounds, and one is disputed. On the old cases, which are no test of the changes, it grew the metal in 19 of the 24 that did (RPBE in 4, and rev-vdW-DF2 in 2 if every adsorbate crowds every other), and wrongly in 3 of the 11 that didn't. It was off by 78 K (16%; +58 K) in 18 lowest reported temperatures of growth, against 47 K for guessing, and by 267 K (50%; +255 K) in 8 of decomposition, or 126 K (24%; +37 K) with graphite, against 86 K. Temperatures outside 50 to 650 °C count as those ends, and without graphite 9 of the 15 precursors didn't decompose below 650 °C. Most of the processes that grew the metal burn the ligands of Ru, Rh or Ir, and none confirms the model's growth from a chloride, or of a silicide or an aluminide.", "Against the tabulated enthalpies of 26 whole reactions of 12 precursors (halides, carbonyls and RuO₄), for each molecule of precursor, the mean absolute error was 1.57 eV (47% of the mean size) in rev-vdW-DF2, 1.59 (47%) in r²SCAN+rVV10, 1.94 (57%) in optB88-vdW and 1.76 (52%) in RPBE. Every one was too far uphill in every method, so the methods' spread doesn't show this error. VASP repeated three of them in all but RPBE, and was a further 0.05 to 0.36 eV uphill (2% to 13% of the error). In rev-vdW-DF2, 93 differences between them of over 0.3 eV (5.1 on average) were 15% off, and 95% had the right sign. So rev-vdW-DF2 missed our pass mark (0.5 eV and 15%). For 3 that burn two precursors' ligands, the mean absolute error was 5.53 eV (8.9% of the mean size) in rev-vdW-DF2, 4.46 (7.1%) in r²SCAN+rVV10, 5.67 (9.1%) in optB88-vdW and 4.88 (7.8%) in RPBE. So rev-vdW-DF2 missed our pass mark (the same).", "Against 15 barriers of small molecules on Ru, Rh, Ir and NiAl, derived from measurements (three are those of functionals that match molecular beams, one of them RPBE), the mean absolute error was 0.41 eV (46% of the mean size) in rev-vdW-DF2, 0.50 (55%) in r²SCAN+rVV10, 0.35 (39%) in optB88-vdW and 0.16 (18%) in RPBE. On average rev-vdW-DF2 put the 7 from the gas 0.56 eV (77%) too low, the 5 splittings on the surface 0.29 eV (31%) too low and the 3 recombinations 0.28 eV (22%) too high. In rev-vdW-DF2, 29 differences between them of over 0.2 eV (0.87 on average) were 58% off, and 86% had the right sign. So rev-vdW-DF2 missed our pass mark (0.2 eV and 25%, with differences under 50% off and 85% right in sign). RPBE met it. Trends between faces are barely tested. No measured case had a halogen, a precursor or a large ligand, or was on Mo or a silicide.", "Against 9 binding energies of H, O and small molecules on Ru, Rh and Ir, derived from measurements, the mean absolute error was 0.33 eV (29% of the mean size) in rev-vdW-DF2, 0.49 (43%) in r²SCAN+rVV10, 0.33 (29%) in optB88-vdW and 0.29 (25%) in RPBE. In rev-vdW-DF2, all of them were too strong. RPBE's error is mostly that of NH₃ and two alkanes, which it binds too weakly or not at all. In rev-vdW-DF2, 7 differences between them of over 0.2 eV (0.61 on average) were 25% off, and 100% had the right sign. So rev-vdW-DF2 missed our pass mark (0.2 eV and 25%, with differences under 50% off and 85% right in sign). Trends between faces are barely tested. No measured case had a halogen, a precursor or a large ligand, or was on Mo or a compound."], "this_network": {"fragments": 48, "steps": {"with a saddle": 71, "with no saddle on their lowest proposed path": 5, "with an estimated top": 3, "dropped, since a fragment of theirs falls apart by itself": 1}, "layers": 11}, "how_steps_are_given": "Each functional's list is the reaction energy and the barrier (electronic, in eV), and log10 of the rate constant per second at 200, 300 and 400 °C. All are for the bare face, and count from reactants that lie apart, so crowding changes them. A rate is the constant times each reactant's coverage, and a landing's is for one site at its dose's pressure. The bonds and the prefactor are rev-vdW-DF2's, and the prefactor goes with the electronic barrier at 300 °C. The lists of fastest steps rank only scissions, chosen transfers and desorption, and not additions or most other reverse steps, which may be faster.", "cycle": {"simulation": "rev-vdW-DF2's at 400 °C", "outcome": "the cycles deposit an excess of the co-reactant's metal, with solid C favoured; the co-reactant by itself, from the clean face, goes on depositing its own metal", "route": "A closed route for one unit of film, which doesn't run at any useful rate. It's pieced together from the commonest steps in any of that simulation's cycles, with a preference for taking up a co-reactant and for ordinary by-products.", "net": {"reaction": "3 [AlH(CH3)2]2(g) + 1/2 [ScCl3]2(g) → Al3Sc(s) + 3 Al(CH3)2Cl(g) + 6 CH4(g)", "electronic energy, and free energy at 200, 300 and 400 °C with each gas at 1 bar, in eV": {"rev-vdW-DF2": [-2.27, -5.01, -5.64, -6.24], "r²SCAN+rVV10": [-2.22, -4.96, -5.58, -6.19], "optB88-vdW": [-1.56, -4.31, -4.93, -5.53], "RPBE": [-2.64, -5.39, -6.01, -6.61]}, "agreement": "The functionals agree on the sign at 300 °C, where they differ by up to 1.08 eV, or 19% of its mean size.", "by_other_methods": {"about": "Enthalpy at 298 K, partly from measurement. The gases and the solid's free atoms are in each method, in Gaussians, with rev-vdW-DF2's vibrations. The atoms condense by their elements' measured enthalpies of sublimation (CRC Handbook, 2000), and a compound forms from its elements in rev-vdW-DF2. It has no spin–orbit coupling, whose lowering of a heavy atom would put deposition further downhill. No rate or simulation uses it. Against the tabulated enthalpies of 12 reductions of gaseous halides and oxides by H₂, the mean absolute error was 0.46 eV (20% of the mean size) in ωB97M-V, 0.55 (23%) in ωB97M(2) and 0.35 (15%) in CCSD(T). So ωB97M-V missed our pass mark (0.5 eV and 15%). On the 26 reactions by which the slabs' methods were checked, the mean absolute error was 0.72 eV (21% of the mean size) in ωB97M-V, 0.85 (25%) in ωB97M(2) and 0.32 (9.4%) in CCSD(T). On the 3 that burn ligands, the mean absolute error was 1.68 eV (2.7% of the mean size) in ωB97M-V, 1.68 (2.7%) in ωB97M(2) and 0.32 (2.1%) in CCSD(T) (on the 1 that gave a value). No scored case had Rh or Ir.", "enthalpy_at_25_°C_eV": {"CCSD(T)": -1.78, "ωB97M-V": -1.92, "ωB97M(2)": -1.9}}}, "doses": [{"dose": "ScCl3", "sum": "1/2 [ScCl3]2(g) → ScCl3*", "steps": [{"step": "[ScCl3]2(g) → 2 ScCl3*", "times": "1/2", "rev-vdW-DF2": [-3.95, 0.0, 3.7, 3.6, 3.6], "r²SCAN+rVV10": [-4.1, 0.0, 3.7, 3.6, 3.6], "optB88-vdW": [-4.06, 0.0, 3.7, 3.6, 3.6], "RPBE": [-2.06, 0.0, 3.7, 3.5, 2.4]}]}, {"dose": "AlH(CH3)2", "sum": "3 [AlH(CH3)2]2(g) + ScCl3* → Al3Sc(s) + 3 Al(CH3)2Cl(g) + 6 CH4(g)", "steps": [{"step": "[AlH(CH3)2]2(g) → 2 AlH(CH3)2*", "times": "3", "rev-vdW-DF2": [-1.7, 0.0, 4.8, 4.4, 2.9], "r²SCAN+rVV10": [-1.87, 0.0, 4.9, 4.8, 4.2], "optB88-vdW": [-1.62, 0.0, 4.8, 4.5, 3.1], "RPBE": [-0.42, 0.0, 4.7, 2.9, 0.8]}, {"step": "AlH(CH3)2* → Al(CH3)2* + H*", "times": "3", "rev-vdW-DF2": [-0.3, 0.0, 12.9, 12.8, 12.8], "r²SCAN+rVV10": [-0.33, 0.0, 12.9, 12.8, 12.8], "optB88-vdW": [-0.31, 0.01, 12.8, 12.8, 12.8], "RPBE": [-0.32, 0.0, 12.9, 12.8, 12.8], "bonds_at_the_saddle": "Al–H 2.07 Å", "log10_prefactor": 12.8}, {"step": "AlH(CH3)2* → AlH(CH3)* + CH3*", "times": "3", "rev-vdW-DF2": [-0.2, 0.45, 7.7, 8.6, 9.2], "r²SCAN+rVV10": [-0.18, 0.53, 6.8, 7.9, 8.6], "optB88-vdW": [-0.2, 0.42, 8.0, 8.8, 9.4], "RPBE": [-0.15, 0.44, 7.8, 8.7, 9.3], "bonds_at_the_saddle": "Al–C 2.63 Å", "log10_prefactor": 12.5}, {"step": "ScCl3* → ScCl2* + Cl*", "rev-vdW-DF2": [0.65, 0.69, 5.3, 6.6, 7.5], "r²SCAN+rVV10": [0.67, 0.73, 4.9, 6.2, 7.2], "optB88-vdW": [0.69, 0.72, 5.0, 6.4, 7.3], "RPBE": [0.68, 0.7, 5.2, 6.5, 7.5], "bonds_at_the_saddle": "Sc–Cl 3.60 Å", "log10_prefactor": 12.7}, {"step": "AlH(CH3)* → Al(CH3)* + H*", "times": "3", "note": "Its lowest proposed path had no saddle. Any further barrier is the height of a pose on that path over the lowest one.", "rev-vdW-DF2": [-0.04, 0.4, 9.5, 10.2, 10.8], "r²SCAN+rVV10": [-0.17, 0.31, 10.4, 11.0, 11.4], "optB88-vdW": [-0.02, 0.42, 9.2, 10.0, 10.6], "RPBE": [-0.08, 0.37, 9.7, 10.4, 10.9], "log10_prefactor": 13.7}, {"step": "ScCl2* → ScCl* + Cl*", "rev-vdW-DF2": [0.86, 0.86, 3.5, 5.1, 6.2], "r²SCAN+rVV10": [0.91, 0.93, 2.7, 4.5, 5.7], "optB88-vdW": [0.89, 0.89, 3.2, 4.9, 6.0], "RPBE": [0.91, 0.91, 3.0, 4.7, 5.9], "bonds_at_the_saddle": "Sc–Cl 3.76 Å", "log10_prefactor": 12.6}, {"step": "Al(CH3)* → Al* + CH3*", "times": "3", "rev-vdW-DF2": [0.27, 1.21, 1.0, 3.1, 4.7], "r²SCAN+rVV10": [0.29, 1.36, -0.7, 1.8, 3.5], "optB88-vdW": [0.29, 1.19, 1.2, 3.3, 4.8], "RPBE": [0.53, 1.39, -0.9, 1.6, 3.3], "bonds_at_the_saddle": "Al–C 3.01 Å", "log10_prefactor": 13.8}, {"step": "ScCl* → Sc* + Cl*", "rev-vdW-DF2": [0.99, 0.99, 2.1, 3.9, 5.2], "r²SCAN+rVV10": [1.09, 1.1, 0.9, 2.9, 4.3], "optB88-vdW": [1.01, 1.01, 1.8, 3.7, 5.0], "RPBE": [1.07, 1.07, 1.3, 3.3, 4.7], "bonds_at_the_saddle": "Sc–Cl 4.44 Å", "log10_prefactor": 12.6}, {"step": "Al(CH3)2* + Cl* → Al(CH3)2Cl*", "times": "3", "note": "Its lowest proposed path had no saddle. Any further barrier is the height of a pose on that path over the lowest one.", "rev-vdW-DF2": [0.16, 0.25, 9.5, 10.0, 10.3], "r²SCAN+rVV10": [0.2, 0.3, 9.1, 9.6, 10.0], "optB88-vdW": [0.12, 0.25, 9.6, 10.0, 10.4], "RPBE": [0.07, 0.3, 9.0, 9.6, 10.0], "log10_prefactor": 12.2}, {"step": "Al(CH3)2Cl* → Al(CH3)2Cl(g)", "times": "3", "rev-vdW-DF2": [1.43, 1.43, 2.8, 5.3, 7.0], "r²SCAN+rVV10": [1.5, 1.5, 2.1, 4.7, 6.5], "optB88-vdW": [1.48, 1.48, 2.3, 4.9, 6.6], "RPBE": [0.59, 0.59, 11.8, 12.7, 13.1], "log10_prefactor": 17.9}, {"step": "CH3* + H* → CH4*", "times": "6", "rev-vdW-DF2": [-0.04, 1.33, 0.3, 2.8, 4.5], "r²SCAN+rVV10": [0.02, 1.48, -1.3, 1.5, 3.4], "optB88-vdW": [-0.05, 1.33, 0.3, 2.7, 4.5], "RPBE": [-0.32, 1.24, 1.3, 3.6, 5.2], "bonds_at_the_saddle": "C–H 1.77 Å", "log10_prefactor": 14.5}, {"step": "CH4* → CH4(g)", "times": "6", "rev-vdW-DF2": [0.19, 0.19, 11.5, 11.7, 11.8], "r²SCAN+rVV10": [0.2, 0.2, 11.3, 11.5, 11.7], "optB88-vdW": [0.21, 0.21, 11.3, 11.5, 11.6], "RPBE": [-0.1, 0.0, 13.0, 13.1, 13.1], "log10_prefactor": 13.3}, {"step": "Sc* → Sc(s)", "reaction_energy_eV": {"rev-vdW-DF2": -0.43, "r²SCAN+rVV10": -0.4, "optB88-vdW": -0.45, "RPBE": -0.41}}, {"step": "1/3 Sc(s) + Al* → 1/3 Al3Sc(s)", "times": "3", "reaction_energy_eV": {"rev-vdW-DF2": -0.69, "r²SCAN+rVV10": -0.7, "optB88-vdW": -0.63, "RPBE": -0.69}}]}]}, "competing_reactions": {"fastest_steps_of_each_reactant_and_ligand": {"ScCl3*": [{"step": "ScCl3* → ScCl2* + Cl*", "values": "as above"}, {"step": "ScCl3* + Al* → ScCl2* + AlCl*", "rev-vdW-DF2": [0.73, 0.93, 2.9, 4.6, 5.8], "r²SCAN+rVV10": [0.68, 0.94, 2.7, 4.5, 5.7], "optB88-vdW": [0.78, 0.96, 2.5, 4.3, 5.6], "RPBE": [0.44, 0.73, 5.0, 6.3, 7.3], "bonds_at_the_saddle": "Sc–Cl 4.55 Å, Cl–Al 2.20 Å", "log10_prefactor": 12.8}, {"step": "AlH(CH3)2* + ScCl3* → AlH(CH3)2Cl* + ScCl2*", "rev-vdW-DF2": [0.74, 1.17, 0.8, 3.0, 4.6], "r²SCAN+rVV10": [0.8, 1.35, -1.1, 1.4, 3.2], "optB88-vdW": [0.7, 1.07, 1.8, 3.8, 5.3], "RPBE": [0.68, 1.11, 1.4, 3.5, 5.0], "bonds_at_the_saddle": "Sc–Cl 4.03 Å, Al–Cl 2.47 Å", "log10_prefactor": 13.3}, {"step": "ScCl3* → ScCl3(g)", "rev-vdW-DF2": [2.97, 2.97, -13.3, -8.0, -4.3], "r²SCAN+rVV10": [3.12, 3.12, -14.9, -9.3, -5.4], "optB88-vdW": [3.06, 3.06, -14.2, -8.7, -4.9], "RPBE": [1.82, 1.82, -1.0, 2.2, 4.4], "log10_prefactor": 18.2}], "AlH(CH3)2*": [{"step": "AlH(CH3)2* → Al(CH3)2* + H*", "values": "as above"}, {"step": "AlH(CH3)2* → AlH(CH3)* + CH3*", "values": "as above"}, {"step": "AlH(CH3)2* → AlH(CH3)2(g)", "rev-vdW-DF2": [1.62, 1.62, 0.7, 3.6, 5.6], "r²SCAN+rVV10": [1.81, 1.81, -1.2, 2.0, 4.2], "optB88-vdW": [1.59, 1.59, 1.1, 3.9, 5.8], "RPBE": [0.89, 0.89, 8.6, 10.1, 11.1], "log10_prefactor": 17.9}], "CH3*": [{"step": "CH3* → CH2* + H*", "rev-vdW-DF2": [-0.32, 0.99, 3.8, 5.4, 6.5], "r²SCAN+rVV10": [-0.38, 1.02, 3.5, 5.1, 6.3], "optB88-vdW": [-0.34, 1.04, 3.2, 4.9, 6.1], "RPBE": [-0.17, 1.11, 2.5, 4.3, 5.6], "bonds_at_the_saddle": "C–H 1.59 Å", "log10_prefactor": 14.1}, {"step": "CH3* → CH3(g)", "rev-vdW-DF2": [2.17, 2.17, -5.7, -1.9, 0.8], "r²SCAN+rVV10": [2.07, 2.07, -4.6, -1.0, 1.6], "optB88-vdW": [2.15, 2.15, -5.4, -1.6, 1.0], "RPBE": [1.66, 1.66, -0.2, 2.7, 4.6], "log10_prefactor": 17.2}]}, "the_precursor_alone": {"about": "One dose and purge of the precursor on the clean face at 400 °C, in rev-vdW-DF2's simulation.", "gases_given_off_less_taken_up_per_nm2": {"[ScCl3]2(g)": -1.3, "AlCl(g)": 0.061, "ScCl3(g)": 0.026}, "left_on_each_nm2": {"ScCl3*": 2.5, "Al*": 0.25}, "one_of_its_routes": "[ScCl3]2(g) → 2 ScCl3*", "steps": [{"step": "[ScCl3]2(g) → 2 ScCl3*", "values": "as above"}]}, "by_thermodynamics": {"about": "Each reactant's most favourable overall reaction by itself or with the film, whatever its rate, among the calculated solids and this network's gases, by rev-vdW-DF2's free energy at 300 °C.", "ScCl3": {"reaction": "[ScCl3]2(g) → 2 ScCl3(s)", "electronic energy, and free energy at 200, 300 and 400 °C with each gas at 1 bar, in eV": {"rev-vdW-DF2": [-2.75, -1.5, -1.25, -1.01], "r²SCAN+rVV10": [-3.13, -1.87, -1.63, -1.38], "optB88-vdW": [-3.13, -1.88, -1.63, -1.39], "RPBE": [-0.75, 0.51, 0.75, 1.0]}, "agreement": "The functionals disagree on the sign at 300 °C, where they differ by up to 2.38 eV, or 181% of its mean size."}, "AlH(CH3)2": {"reaction": "5/9 Al3Sc(s) + AlH(CH3)2(g) → 2/3 Al4C3(s) + 5/9 ScH2(s) + 53/18 H2(g)", "electronic energy, and free energy at 200, 300 and 400 °C with each gas at 1 bar, in eV": {"rev-vdW-DF2": [-0.79, -1.8, -1.91, -2.03], "r²SCAN+rVV10": [-0.9, -1.91, -2.02, -2.13], "optB88-vdW": [-1.01, -2.03, -2.14, -2.25], "RPBE": [0.39, -0.63, -0.74, -0.85]}, "agreement": "The functionals agree on the sign at 300 °C, where they differ by up to 1.40 eV, or 82% of its mean size."}}, "decomposition_in_the_gas": {"method": "Single points in Gaussian bases in our DFT code, on PBE0-D3(BJ) structures, for the single steps that a search with the learned potential OrbMol-v2 found likeliest. Saddles have transition-state theory's rates, and bonds that break without one a ceiling, from rejoining at every collision. The rates are for 10 Pa of the vapour in 100 Pa of N2, and are forward ones alone, so less is lost where the products rejoin. Surfaces, chains and routes of several steps aren't counted, and can be far faster. Against 5 measured rates of silanes' and aluminium alkyls' eliminations at high pressure, the rates were off by a mean factor of 18.1 in ωB97M-V, 19.8 in PBE0-D3(BJ) and 86.0 in r²SCAN-D4. As free-energy barriers, in ωB97M-V, 8 differences between them of over 0.2 eV (0.68 on average) were 29% off, and 100% had the right sign. So ωB97M-V missed our pass mark (tenfold, with differences under 50% off and 85% right in sign). No transition metal's rate was checked, nor the slowing at low pressure. These rates aren't in the simulation.", "ScCl3": {"fastest_at_400_°C": "ScCl3 → ScCl2 + Cl", "doubts": ["Some of these results are doubtful; see the notes after them."], "log10 of the calculated channels' forward rate per second at 200, 300 and 400 °C": {"ωB97M-V": [-44.1, -33.1, -25.4], "PBE0-D3(BJ)": [-44.3, -33.2, -25.5], "r²SCAN-D4": [-45.4, -34.1, -26.3], "ωB97M(2)": [-45.1, -33.9, -26.1], "CCSD(T)": [-46.0, -34.6, -26.7]}, "notes_on_the_results": {"doubts": ["These are the rates of the route through single ScCl3 alone, and neither the vapour's rate nor a ceiling on it: at 300 °C it's mostly oligomers, which may decompose far faster by themselves.", "The splitting of Sc2Cl6 isn't counted as decomposition. In ωB97M-V, under 0.1% of the formula units in 10 Pa are single ScCl3 at 100 °C, and 5.1% at 400 °C. The total lacks their reactions with each other, and the oligomers' own channels."]}}, "AlH(CH3)2": {"fastest_at_400_°C": "AlH(CH3)2 → AlH(CH3) + CH3", "log10 of a ceiling on the calculated channels' forward rate per second at 200, 300 and 400 °C": {"ωB97M-V": [-20.9, -14.0, -9.5], "PBE0-D3(BJ)": [-19.9, -12.5, -7.8], "r²SCAN-D4": [-18.8, -11.5, -6.9], "ωB97M(2)": [-21.1, -13.9, -9.3], "CCSD(T)": [-20.2, -13.2, -8.7]}, "notes_on_the_results": {"doubts": ["The splitting of Al2H2(CH3)4 or Al3H3(CH3)6 isn't counted as decomposition. In ωB97M-V, under 0.1% of the formula units in 10 Pa are single AlH(CH3)2 at 100 °C, and 99.9% at 400 °C. The total lacks their reactions with each other, and the oligomers' own channels."]}}}}, "simulated_growth": {"about": "Simulated every 25 °C. Growth is the metal's atoms a nm² in the last cycle, and counts from 0.15. It's unlimited, as in chemical vapour deposition, if it's over 30 or if a dose of the precursor by itself still deposits over a quarter as much after 200 to 1,900 s of it, on the shared steps, which lack any traps or routes that this cycle's add. That deposit may then still be changing, by tenfold or more. What one reactant deposits otherwise is named at about that share, and etching is a net loss of the metal. Such rates assume an endless supply of gas. Self-limited growth needn't be saturated, since the cycle may clear the residues that stop a reactant by itself. A window is where growth is self-limited, the metal's share of the deposit is within 9 at.% of the film's, the precursor doesn't go on depositing with its residues, and no foreign solid is named. One is named only if it's favoured at the end of every dose (in unlimited growth, of the precursor's), among the elements and the incomplete set of compounds, nearly all binary, that were calculated. The face also has to hold over one atom a nm² of each of its foreign elements, even if only in whole ligands, so a solid may be favoured within a window too. Of several, the one that gains most for each of its atoms is named, though another may be more stable. All four functionals put every checked deposition from a halide, a carbonyl or RuO4 too far uphill, by about half of its enthalpy's mean size, so a lack of growth, or etching, may be false even where they agree.", "doubt": "In rev-vdW-DF2 ScCl3's dose is over 10,000 times its vapour pressure at 50 to 350 °C, so it would probably just condense there. The model doesn't let it, so any growth there may be false.", "rev-vdW-DF2": {"outcomes": {"50 °C": "no growth of Al3Sc", "75 °C": "no growth of Al3Sc, with solid Al4C3 favoured", "100 °C": "no growth of Al3Sc, with solid Al4C3 favoured; the co-reactant by itself, from the clean face, goes on depositing its own metal", "125 °C": "the cycles deposit an excess of the co-reactant's metal, with solid Al4C3 favoured; the co-reactant by itself, from the clean face, goes on depositing its own metal", "150 to 650 °C": "the cycles deposit an excess of the co-reactant's metal, with solid C favoured; the co-reactant by itself, from the clean face, goes on depositing its own metal"}, "°C": [100, 150, 200, 250, 300, 350, 400], "Sc in a cycle": [0, 0.0079, 0.017, 0, 0.0052, 0.0066, 0], "Al in a cycle": [0.78, 25, 670, 9800, 81000, 330000, 600000], "Sc from the precursor alone": [0, 0, 0, 0, 0, 0, 0], "atoms from AlH(CH3)2 alone, in one dose after a long exposure of the clean face": [0.54, 25, 670, 9800, 81000, 330000, 600000], "at_100_°C_where_the_cycles_give_no_growth": {"left_on_each_nm2": {"Al*": 14, "Al(CH3)*": 7.1, "ScCl3*": 1.6, "ScCl2*": 1.3}, "most_limiting_step": "Al(CH3)2* + Cl* → Al(CH3)2Cl*, in the dose and purge of AlH(CH3)2. Its barrier on the bare face is 0.25 eV. Made ten times faster both ways, it raises the growth a few cycles later from 0.0035 to 0.0081, the most of 17 tried that pile up no residue. Over the last 20 of 200 more cycles the mean growth is 0.013 with that haste, and 0.0037 without."}}, "r²SCAN+rVV10": {"outcomes": {"50 to 75 °C": "no growth of Al3Sc", "100 to 125 °C": "no growth of Al3Sc, with solid Al4C3 favoured", "150 °C": "no growth of Al3Sc, with solid Al4C3 favoured; the co-reactant by itself, from the clean face, goes on depositing its own metal", "175 to 500 °C": "the cycles deposit an excess of the co-reactant's metal, with solid C favoured; the co-reactant by itself, from the clean face, goes on depositing its own metal", "525 to 625 °C": "the cycles deposit an excess of the co-reactant's metal, off the film's composition, with solid C favoured; the co-reactant by itself, from the clean face, goes on depositing its own metal", "650 °C": "the cycles deposit an excess of the co-reactant's metal, off the film's composition, with solid C favoured; a dose converts or removes nearly all of the main solid within reach, so the amounts may depend on that assumed depth; the co-reactant by itself, from the clean face, goes on depositing its own metal"}, "°C": [100, 150, 200, 250, 300, 350, 400], "Sc in a cycle": [0, 0.009, 0, 0, 0, 0.016, 0.0087], "Al in a cycle": [0, 0.86, 20, 360, 4200, 36000, 220000], "Sc from the precursor alone": [0, 0, 0, 0, 0, 0, 0], "atoms from AlH(CH3)2 alone, in one dose after a long exposure of the clean face": [0, 0.59, 20, 360, 4200, 36000, 220000], "still_changing_in_the_last_cycle": "175 °C", "at_150_°C_where_the_cycles_give_no_growth": {"left_on_each_nm2": {"Al*": 14, "Al(CH3)*": 7.9, "ScCl2*": 1.4, "ScCl3*": 1.4}, "most_limiting_step": "Al(CH3)2* + Cl* → Al(CH3)2Cl*, in the dose and purge of AlH(CH3)2. Its barrier on the bare face is 0.30 eV. Made ten times faster both ways, it raises the growth a few cycles later from 0.009 to 0.036, the most of 19 tried that pile up no residue. Over the last 20 of 200 more cycles the mean growth is 0.037 with that haste, and 0.0089 without."}}, "optB88-vdW": {"outcomes": {"50 °C": "no growth of Al3Sc", "75 °C": "no growth of Al3Sc, with solid Al4C3 favoured", "100 °C": "no growth of Al3Sc, with solid Al4C3 favoured; the co-reactant by itself, from the clean face, goes on depositing its own metal", "125 to 150 °C": "the cycles deposit an excess of the co-reactant's metal, with solid Al4C3 favoured; the co-reactant by itself, from the clean face, goes on depositing its own metal", "175 to 650 °C": "the cycles deposit an excess of the co-reactant's metal, with solid C favoured; the co-reactant by itself, from the clean face, goes on depositing its own metal"}, "°C": [100, 150, 200, 250, 300, 350, 400], "Sc in a cycle": [0, 0.059, 0.12, 0, 0.014, 0.03, 0.019], "Al in a cycle": [0.72, 34, 790, 8600, 38000, 87000, 130000], "Sc from the precursor alone": [0, 0, 0, 0, 0, 0, 0], "atoms from AlH(CH3)2 alone, in one dose after a long exposure of the clean face": [0.61, 31, 780, 8600, 38000, 87000, 130000], "at_100_°C_where_the_cycles_give_no_growth": {"left_on_each_nm2": {"Al*": 14, "Al(CH3)*": 6.4, "ScCl3*": 2.4, "H*": 1.7}, "most_limiting_step": "ScCl* → Sc* + Cl*, in the dose and purge of AlH(CH3)2. Its barrier on the bare face is 1.01 eV. Made ten times faster both ways, it raises the growth a few cycles later from 0.00015 to 0.00065, the most of 22 tried that pile up no residue. Over the last 20 of 200 more cycles the mean growth is 0.00071 with that haste, and 0.00032 without. It makes a bare adatom, which real growth may not need."}}, "RPBE": {"outcomes": {"50 to 125 °C": "no growth of Al3Sc", "150 °C": "no growth of Al3Sc, with solid C favoured; the co-reactant by itself, from the clean face, goes on depositing its own metal", "175 to 200 °C": "growth, off the film's composition, with solid C favoured; the co-reactant by itself, from the clean face, goes on depositing its own metal", "225 to 250 °C": "the cycles deposit an excess of the co-reactant's metal, with solid C favoured; the co-reactant by itself, from the clean face, goes on depositing its own metal", "275 to 350 °C": "the cycles deposit an excess of the co-reactant's metal, off the film's composition, with solid C favoured; the co-reactant by itself, from the clean face, goes on depositing its own metal", "375 to 650 °C": "the cycles deposit an excess of the co-reactant's metal, off the film's composition, with solid C favoured; a dose converts or removes nearly all of the main solid within reach, so the amounts may depend on that assumed depth; the co-reactant by itself, from the clean face, goes on depositing its own metal"}, "°C": [100, 150, 200, 250, 300, 350, 400], "Sc in a cycle": [0, 0.084, 0.19, 0.11, 0.26, 1.2, 4.5], "Al in a cycle": [0, 0.25, 11, 120, 1000, 2400, 5100], "Sc from the precursor alone": [0, 0, 0, 0, 0, 0, 0], "atoms from AlH(CH3)2 alone, in one dose after a long exposure of the clean face": [0, 0.26, 11, 120, 1000, 2400, 5100], "still_changing_in_the_last_cycle": "200 °C", "at_150_°C_where_the_cycles_give_no_growth": {"left_on_each_nm2": {"Al*": 13, "Al(CH3)*": 6.7, "ScCl2*": 1.4, "ScCl3*": 0.49}, "most_limiting_step": "ScCl* → Sc* + Cl*, in the dose and purge of AlH(CH3)2. Its barrier on the bare face is 1.07 eV. Made ten times faster both ways, it raises the growth a few cycles later from 0.069 to 0.2, the most of 23 tried that pile up no residue. Over the last 20 of 200 more cycles the mean growth is 0.19 with that haste, and 0.067 without. It makes a bare adatom, which real growth may not need."}}, "rev-vdW-DF2, if every adsorbate crowds every other": {"50 to 75 °C": "no growth of Al3Sc", "100 to 150 °C": "the cycles deposit an excess of the co-reactant's metal, with solid Al4C3 favoured; the co-reactant by itself, from the clean face, goes on depositing its own metal", "175 to 200 °C": "the cycles deposit an excess of the co-reactant's metal, with solid C favoured; the co-reactant by itself, from the clean face, goes on depositing its own metal", "225 to 400 °C": "the cycles deposit an excess of the co-reactant's metal, off the film's composition, with solid C favoured; the co-reactant by itself, from the clean face, goes on depositing its own metal", "425 to 650 °C": "the cycles deposit an excess of the co-reactant's metal, off the film's composition, with solid C favoured; a dose converts or removes nearly all of the main solid within reach, so the amounts may depend on that assumed depth; the co-reactant by itself, from the clean face, goes on depositing its own metal"}, "rev-vdW-DF2, if a metal atom can join or leave the film with one halogen, as at a kink": {"50 °C": "no growth of Al3Sc", "75 °C": "no growth of Al3Sc, with solid Al4C3 favoured", "100 °C": "no growth of Al3Sc, with solid Al4C3 favoured; the co-reactant by itself, from the clean face, goes on depositing its own metal", "125 to 650 °C": "the cycles deposit an excess of the co-reactant's metal, with solid C favoured; the co-reactant by itself, from the clean face, goes on depositing its own metal"}}, "one_simulated_cycle": {"about": "Cycle 3 of rev-vdW-DF2's simulation at 400 °C, on each nm². Only the largest amounts are given.", "doses": [{"dose": "ScCl3", "gases_given_off_less_taken_up": {"H2(g)": 0.023, "CH3(g)": 0.014, "AlCl(g)": 0.011, "Al(CH3)3(g)": 0.0058}, "left_after_its_purge": {"Al*": 14, "C2*": 6.6, "C*": 0.53, "Al(CH3)*": 0.12}, "change_in_solids": {"Al(s)": 0.023}}, {"dose": "AlH(CH3)2", "gases_given_off_less_taken_up": {"AlH(CH3)2(g)": -1800000, "Al(CH3)3(g)": 1200000, "H2(g)": 900000, "[AlH(CH3)2]2(g)": -5800, "C2H2(g)": 4000, "C2H4(g)": 680, "CH3(g)": 220}, "left_after_its_purge": {"Al*": 14, "C2*": 6.6, "C*": 0.57, "Al(CH3)*": 0.17}, "change_in_solids": {"Al(s)": 600000}}]}, "simulated_window_up_to_400_°C": {"rev-vdW-DF2": "none", "r²SCAN+rVV10": "none", "optB88-vdW": "none", "RPBE": "none", "agreement": "No functional has one.", "rev-vdW-DF2, if every adsorbate crowds every other": "none", "rev-vdW-DF2, if a metal atom can join or leave the film with one halogen, as at a kink": "none"}}